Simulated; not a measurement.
{"material": "amorphous SiO₂/largely crystalline HfO₂ with an oxide layer of 50% Ge and 50% Ti", "family": "dipole layers between amorphous silica and largely crystalline hafnia", "design": {"dopant": "Ge", "codopant": "Ti", "share": 50}, "added_cations_1e14_per_cm2": {"Ge": 3.63, "Ti": 3.63}, "method": "Learned potentials made this structure. NEP89 quenched the two films, and PET-MAD relaxed them, and then, with every mass set to 25 u, melted the middle of the stack at 5000 K, held it at 3200 K for 4.5 ps, cooled it to 1400 K in 9 ps and then to 100 K, and relaxed it. r²SCAN at 500 eV (PAW, Γ point, dipole correction) then relaxed it for up to 12 steps, towards 0.12 eV/Å. Atoms tagged 0 stayed where the potentials put them, and those tagged 2 moved as one body. The undoped stacks' and crystalline oxides' values were calculated beforehand in the DFT code, with the same PAW files. A threshold shift is the vacuum step of a blank, which is the same stack with a layer of HfO₂, less this stack's.", "check_against_measurements": "This method missed its check: for six elements, differences between mean shifts were 0.32 V off, where 0.25 was allowed and predicting no change gives 0.44. That supports a large change's direction, and not its size. The other quantities are unchecked. No measured shift was compared for Ge. Measured with Ti alone, in other stacks: about +0.25 V for 1 nm of its oxide (Maeng et al., Applied Physics Letters 96, 082905, 2010).", "limits": "There is no silicon channel, gate metal or fixed charge, and the layer was put at the interface by hand. The potentials have no explicit long-range electrostatics. PET-MAD's energies favour large dipoles more than r²SCAN's do, so it probably exaggerates differences between layers. The slab's free faces can set its gap. The melt's height is fixed by an assumed volume for each oxide, which the added thickness mostly repeats.", "note": "This is one small glass. Its step scatters from glass to glass by 0.6 to 1.2 V, depending on the layer, so only the mean of many is a prediction. A state's shares are as the DFT code divides it among the atoms, and another division would give other shares.", "zero_of_the_shifts": "The blank only adds HfO₂ to HfO₂, which should shift nothing, yet its vacuum step lies 0.26 ± 0.05 V from that of the stack with no layer, for an unknown cause. So the zero of these shifts is unsure by about that much, and those from the blank were mostly more negative than the measured ones. This layer's mean shift is negative from the blank and positive from the stack with no layer, so the calculation doesn't show which way it moves a threshold.", "threshold_shift_of_all_cells_V": {"mean": -0.12, "standard_error": 0.07, "cells": 124, "mean_from_the_stack_with_no_layer": 0.134}, "r2SCAN": {"vacuum_step_hafnia_less_silica_eV": -1.067, "slab_gap_eV": 3.2, "highest_filled_state_shares": {"O": 0.95, "Si": 0.0, "Hf": 0.05, "Ti": 0.0, "Ge": 0.0}, "lowest_empty_state_shares": {"O": 0.21, "Si": 0.01, "Hf": 0.03, "Ti": 0.75, "Ge": 0.01}, "threshold_shift_V": 0.319, "largest_force_left_eV_per_angstrom": 0.204, "dopants": {"Ge": {"effective_coordination_number": 3.96, "oxygen_bond_angstrom": 1.743, "share_of_its_oxygens_on_Si": 0.36, "share_of_its_oxygens_on_Hf": 0.43}, "Ti": {"effective_coordination_number": 4.22, "oxygen_bond_angstrom": 1.839, "share_of_its_oxygens_on_Si": 0.29, "share_of_its_oxygens_on_Hf": 0.43}}, "Si_O_Si_bridges": 42, "oxygens_on_one_Si": 12, "O_O_bonds": 0}, "structure_from_the_learned_potentials": {"cell_angstrom": [10.5, 10.5, 29.0], "elements": "O Si Si O Si Si O O O O O O O O Si Si O Si O O Si O Si O O O O O O O O O Si Si Si Si O Si O O O O O O O O O Si Si Si O O Si O Si Si Si O O Si O Si O O O O O O O O Si O O O O Hf O Hf Hf O O Hf O O Hf O O O O O O O O O Hf O O O O Hf Hf O Hf Hf Hf O O Hf O Hf O O Hf Hf Hf O Hf O Hf Hf O Hf O O O O O O O O O O O O Hf O O Hf O O Hf Hf O O O O Ti O O Ge O O O Ti Ge O Ge O O Ge Ti Ti O O O O O O", "tags": "001111010100100111101010100001111000001110011111100001000101111000001001212112212111211222221112121212211222212222211212111111122121111222211212111111111111111111111111", "positions_angstrom": [[3.792, 8.636, 7.668], [7.759, 6.128, 5.935], [9.752, 1.339, 9.542], [9.872, 7.72, 11.898], [0.063, 8.791, 8.964], [3.633, 1.477, 11.954], [2.529, 9.743, 5.738], [3.98, 5.081, 9.869], [0.84, 8.974, 7.542], [9.661, 7.434, 8.915], [9.82, 1.981, 8.07], [0.315, 0.647, 6.05], [1.197, 8.708, 10.138], [5.934, 2.507, 5.644], [5.158, 8.145, 8.409], [8.356, 7.73, 12.382], [9.711, 4.242, 11.98], [3.155, 1.442, 8.991], [1.155, 1.54, 19.895], [5.305, 6.587, 8.026], [2.969, 3.946, 10.44], [7.894, 6.068, 7.546], [0.598, 5.535, 16.144], [7.062, 10.428, 5.598], [8.638, 5.14, 9.842], [6.581, 5.103, 5.486], [7.075, 1.338, 7.796], [5.059, 8.904, 5.361], [7.426, 7.683, 5.526], [5.193, 8.113, 10.003], [2.632, 0.622, 12.901], [6.263, 10.357, 9.988], [8.372, 4.897, 11.42], [0.003, 4.905, 6.073], [1.467, 10.311, 6.823], [2.9, 5.617, 5.868], [6.392, 8.9, 7.666], [5.436, 4.038, 5.952], [6.795, 5.254, 14.868], [2.118, 5.34, 15.65], [0.354, 2.099, 10.497], [0.161, 3.307, 5.92], [8.515, 2.015, 5.747], [7.231, 3.825, 11.715], [8.702, 0.053, 15.726], [2.725, 2.978, 9.168], [5.985, 2.269, 10.281], [0.46, 3.324, 11.597], [6.059, 1.184, 9.066], [7.073, 1.446, 6.178], [10.377, 5.223, 7.672], [4.625, 1.343, 8.376], [3.629, 8.592, 6.032], [7.879, 6.202, 12.223], [6.535, 8.962, 6.027], [9.963, 1.967, 6.45], [4.356, 5.309, 8.291], [7.403, 1.383, 12.67], [9.2, 5.596, 5.352], [7.248, 2.267, 11.313], [3.353, 0.782, 10.487], [5.916, 9.153, 11.011], [9.8, 10.212, 9.352], [1.372, 5.433, 5.4], [4.016, 4.548, 5.28], [2.956, 5.472, 7.493], [5.168, 4.098, 7.567], [2.117, 0.875, 7.897], [2.076, 8.12, 12.689], [3.246, 7.139, 5.46], [9.157, 5.873, 8.525], [8.405, 1.755, 10.309], [4.284, 7.495, 23.72], [0.169, 4.604, 17.463], [0.787, 10.309, 23.675], [5.95, 10.302, 19.552], [4.157, 9.183, 20.027], [0.786, 3.689, 22.185], [4.287, 8.941, 22.198], [7.25, 0.612, 18.224], [6.039, 5.104, 21.703], [2.69, 5.082, 19.62], [7.334, 6.25, 19.197], [7.615, 9.155, 20.119], [4.286, 3.688, 22.187], [9.702, 6.991, 19.058], [10.036, 5.237, 14.945], [6.038, 10.354, 21.713], [0.786, 5.054, 23.66], [7.784, 10.308, 23.674], [7.788, 5.056, 23.66], [2.537, 5.103, 21.704], [0.25, 7.092, 16.528], [4.657, 4.025, 15.894], [2.457, 0.11, 19.594], [7.784, 2.251, 23.716], [2.267, 1.324, 17.624], [7.784, 7.495, 23.718], [8.341, 7.983, 14.032], [6.035, 6.351, 23.29], [0.679, 8.142, 18.27], [4.284, 2.249, 23.718], [0.786, 8.942, 22.2], [0.91, 2.686, 18.342], [9.24, 5.044, 19.078], [2.537, 2.574, 21.902], [9.536, 7.828, 21.908], [7.786, 8.942, 22.198], [9.535, 10.354, 21.718], [6.035, 4.752, 19.62], [6.035, 7.828, 21.907], [2.536, 10.355, 21.715], [9.535, 6.349, 23.29], [9.534, 1.107, 23.299], [2.536, 6.35, 23.29], [1.098, 9.142, 19.972], [8.388, 6.148, 15.461], [0.786, 2.251, 23.714], [2.746, 0.039, 16.018], [6.036, 1.103, 23.297], [2.529, 9.261, 17.715], [4.067, 7.794, 18.35], [0.041, 10.25, 12.496], [2.699, 3.796, 18.047], [4.427, 1.094, 19.052], [4.382, 6.794, 16.667], [7.865, 3.864, 20.002], [9.535, 2.576, 21.904], [4.29, 10.307, 23.672], [4.887, 9.242, 12.243], [4.287, 5.054, 23.66], [2.16, 6.801, 18.712], [8.089, 4.968, 17.078], [0.687, 4.211, 19.873], [7.889, 8.037, 18.569], [9.537, 5.103, 21.702], [6.034, 2.575, 21.903], [7.785, 3.69, 22.185], [2.537, 7.829, 21.908], [4.26, 3.798, 20.116], [4.178, 2.493, 17.551], [2.536, 1.105, 23.297], [5.921, 3.522, 17.975], [0.786, 7.495, 23.719], [4.295, 1.252, 15.973], [3.497, 3.076, 11.707], [3.74, 8.29, 13.374], [7.366, 8.711, 11.611], [1.084, 0.602, 15.099], [8.806, 0.476, 17.468], [3.464, 9.061, 14.948], [4.192, 6.595, 13.842], [7.742, 7.908, 16.447], [6.564, 3.959, 16.161], [7.74, 9.197, 15.234], [6.315, 9.908, 14.6], [0.754, 8.77, 11.819], [9.517, 9.42, 18.007], [5.897, 8.711, 18.231], [0.991, 0.913, 13.401], [3.891, 5.662, 15.397], [6.248, 1.194, 14.085], [4.515, 6.199, 19.445], [6.872, 2.411, 15.326], [4.913, 1.46, 12.943], [0.75, 2.588, 13.023], [9.727, 1.906, 17.634], [1.521, 4.418, 11.002]]}, "structure_after_r2SCAN": {"cell_angstrom": [10.5, 10.5, 29.0], "elements": "O Si Si O Si Si O O O O O O O O Si Si O Si O O Si O Si O O O O O O O O O Si Si Si Si O Si O O O O O O O O O Si Si Si O O Si O Si Si Si O O Si O Si O O O O O O O O Si O O O O Hf O Hf Hf O O Hf O O Hf O O O O O O O O O Hf O O O O Hf Hf O Hf Hf Hf O O Hf O Hf O O Hf Hf Hf O Hf O Hf Hf O Hf O O O O O O O O O O O O Hf O O Hf O O Hf Hf O O O O Ti O O Ge O O O Ti Ge O Ge O O Ge Ti Ti O O O O O O", "tags": "001111010100100111101010100001111000001110011111100001000101111000001001212112212111211222221112121212211222212222211212111111122121111222211212111111111111111111111111", "positions_angstrom": [[3.792, 8.636, 7.668], [7.759, 6.128, 5.935], [9.761, 1.334, 9.541], [10.094, 7.729, 11.792], [0.08, 8.79, 8.963], [3.765, 1.545, 11.955], [2.529, 9.743, 5.738], [3.978, 5.113, 9.867], [0.84, 8.974, 7.542], [9.674, 7.434, 8.922], [9.82, 1.981, 8.07], [0.315, 0.647, 6.05], [1.305, 8.75, 10.046], [5.934, 2.507, 5.644], [5.158, 8.145, 8.409], [8.565, 7.785, 12.211], [9.727, 4.14, 11.988], [3.156, 1.44, 9.001], [1.748, 1.787, 19.689], [5.305, 6.587, 8.026], [2.982, 3.964, 10.431], [7.894, 6.068, 7.546], [0.916, 5.764, 16.082], [7.062, 10.428, 5.598], [8.675, 5.137, 9.85], [6.581, 5.103, 5.486], [7.075, 1.338, 7.796], [5.059, 8.904, 5.361], [7.426, 7.683, 5.526], [5.209, 8.163, 10.0], [2.861, 0.734, 13.051], [6.329, 10.403, 9.962], [8.431, 4.876, 11.427], [0.003, 4.905, 6.073], [1.467, 10.311, 6.823], [2.9, 5.617, 5.868], [6.392, 8.9, 7.666], [5.436, 4.038, 5.952], [6.982, 5.323, 14.514], [2.393, 5.346, 15.555], [0.392, 2.049, 10.494], [0.161, 3.307, 5.92], [8.515, 2.015, 5.747], [7.23, 3.871, 11.705], [9.122, 0.217, 15.471], [2.754, 2.987, 9.162], [6.01, 2.311, 10.265], [0.504, 3.273, 11.589], [6.066, 1.223, 9.062], [7.073, 1.446, 6.178], [10.377, 5.223, 7.672], [4.625, 1.343, 8.376], [3.629, 8.592, 6.032], [8.125, 6.23, 12.256], [6.535, 8.962, 6.027], [9.963, 1.967, 6.45], [4.356, 5.309, 8.291], [7.556, 1.416, 12.644], [9.2, 5.596, 5.352], [7.274, 2.298, 11.312], [3.346, 0.813, 10.525], [6.079, 9.158, 10.938], [9.809, 10.202, 9.374], [1.372, 5.433, 5.4], [4.016, 4.548, 5.28], [2.956, 5.472, 7.493], [5.168, 4.098, 7.567], [2.117, 0.875, 7.897], [2.312, 8.193, 12.579], [3.246, 7.139, 5.46], [9.157, 5.873, 8.525], [8.418, 1.819, 10.265], [4.895, 7.748, 23.53], [0.477, 4.893, 17.455], [1.397, 10.562, 23.485], [6.534, 10.495, 19.332], [4.749, 9.394, 19.835], [1.397, 3.942, 21.995], [4.897, 9.194, 22.008], [7.806, 0.802, 17.989], [6.649, 5.357, 21.513], [3.338, 5.309, 19.445], [8.033, 6.437, 19.094], [8.19, 9.359, 19.909], [4.896, 3.942, 21.997], [10.334, 7.298, 18.985], [10.331, 5.541, 14.887], [6.649, 10.607, 21.523], [1.396, 5.308, 23.47], [8.394, 10.562, 23.484], [8.399, 5.309, 23.47], [3.147, 5.356, 21.514], [0.919, 7.345, 16.432], [4.947, 4.093, 15.684], [3.053, 0.343, 19.428], [8.394, 2.504, 23.526], [2.743, 1.576, 17.333], [8.394, 7.749, 23.528], [8.518, 8.194, 13.809], [6.646, 6.604, 23.1], [1.277, 8.398, 18.116], [4.895, 2.502, 23.528], [1.397, 9.196, 22.01], [1.413, 2.918, 18.163], [9.965, 5.371, 19.341], [3.147, 2.828, 21.713], [10.147, 8.081, 21.718], [8.396, 9.195, 22.009], [10.145, 10.608, 21.528], [6.663, 4.932, 19.355], [6.646, 8.081, 21.717], [3.146, 10.608, 21.526], [10.146, 6.603, 23.1], [10.145, 1.361, 23.109], [3.146, 6.604, 23.1], [1.674, 9.421, 19.816], [8.545, 6.296, 15.105], [1.396, 2.504, 23.525], [3.133, 0.188, 15.782], [6.646, 1.357, 23.107], [3.102, 9.513, 17.549], [4.64, 7.994, 18.12], [0.268, 10.254, 12.467], [3.213, 4.003, 17.905], [4.964, 1.273, 18.794], [4.752, 6.897, 16.456], [8.476, 4.064, 19.836], [10.146, 2.829, 21.714], [4.9, 10.56, 23.482], [5.203, 9.254, 12.275], [4.898, 5.308, 23.47], [2.762, 7.065, 18.647], [8.213, 5.216, 16.695], [1.339, 4.431, 19.79], [8.491, 8.219, 18.374], [10.147, 5.356, 21.512], [6.645, 2.829, 21.714], [8.395, 3.943, 21.996], [3.147, 8.082, 21.718], [4.886, 4.047, 19.953], [4.61, 2.646, 17.279], [3.146, 1.359, 23.108], [6.316, 3.704, 17.759], [1.396, 7.748, 23.529], [4.725, 1.37, 15.65], [3.544, 3.127, 11.695], [3.976, 8.291, 13.286], [7.576, 8.639, 11.306], [1.306, 0.573, 15.111], [9.35, 0.659, 17.197], [3.762, 9.077, 14.852], [4.39, 6.578, 13.666], [8.236, 8.047, 16.253], [6.886, 4.122, 15.899], [8.095, 9.381, 15.096], [6.583, 10.036, 14.647], [0.96, 8.801, 11.742], [10.07, 9.619, 17.758], [6.474, 8.89, 18.025], [1.153, 0.914, 13.428], [4.15, 5.72, 15.264], [6.379, 1.292, 14.092], [5.169, 6.394, 19.159], [7.212, 2.495, 15.193], [5.126, 1.542, 12.787], [0.861, 2.567, 13.012], [10.311, 2.057, 17.37], [1.522, 4.4, 10.982]]}, "run_times": ["melt and quench of 2 cells with the learned potential PET-MAD, 64 runs (168 atoms): 2,103 to 5,665 s each on 4 vCPUs (AMD EPYC, Intel Xeon).", "r²SCAN relaxation, 126 runs (168 atoms): 106 to 608 s each on 16 vCPUs (AMD EPYC, Intel Xeon).", "HSE06 single point, 4 runs (168 atoms): 455 to 755 s each on 16 vCPUs (AMD EPYC)."]}